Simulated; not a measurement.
{"formula": "Sr2YCu2CrO8", "space_group": "P4/mmm", "property": "magnetic ground state among collinear orders", "method": {"name": "r²SCAN+U (U = 3 eV on Cu and 1 eV on Cr)", "program": "dft", "known_error": "On oxides and halides with a U in our tests, it told rightly whether a magnet has a net moment or is an antiferromagnet in 158 of 184, missed measured ordered moments by 0.3 μB on average, and gave an order to 10 of 11 that really have none. Its competing phases and elements may have used any of our builds. Put on one zero, their energies agreed within 0.13 meV per atom in nine of ten, but about one magnetic run in fifty ended in another state."}, "notes": ["The moments are spins alone, and a site's is that within a sphere whose radius is about 0.4 of its atom's shortest bond.", "A label such as O2 counts that element's sites, in the structure's order.", "In our tests on ten oxides and oxychlorides of divalent Cu, the gap in r²SCAN with a U missed measured ones by 0.4 eV on average, and was from 1.0 too narrow to 0.4 too wide."], "caution": "Some of these results are doubtful; see the notes after them.", "values": {"magnetic_order": "antiferromagnetic", "kind_of_order_is_decided_in_this_method": true, "net_moment_μB_per_formula_unit": 0.0, "site_moments_μB": {"Cu": [0.59, -0.59], "Cr": [0.9, -0.9], "O2": [0.09, -0.09]}, "list_of_orders": [{"order": "spins opposed in none of the Cu–Cu pairs at 3.41 Å, all at 3.81 Å, all of the Cr–Cr pairs at 3.81 Å and all of the Cr–Cu pairs at 3.95 Å (1.2 μB on Cr)", "energy_meV_per_magnetic_atom": -32}, {"order": "the ground state's order (spins opposed in all of the Cu–Cu pairs at 3.41 Å, all at 3.81 Å, all of the Cr–Cr pairs at 3.81 Å and all of the Cr–Cu pairs at 3.95 Å)", "energy_meV_per_magnetic_atom": -32}, {"order": "spins opposed in none of the Cu–Cu pairs at 3.41 Å, all at 3.81 Å, all of the Cr–Cr pairs at 3.81 Å and none of the Cr–Cu pairs at 3.95 Å (1.2 μB on Cr)", "energy_meV_per_magnetic_atom": -29}, {"order": "Cr opposed to Cu (spins opposed in none of the Cu–Cu pairs at 3.41 Å, none at 3.81 Å, none of the Cr–Cr pairs at 3.81 Å and all of the Cr–Cu pairs at 3.95 Å) (1.3 μB on Cr)", "energy_meV_per_magnetic_atom": -0.8}, {"order": "parallel spins (1.3 μB on Cr)", "energy_meV_per_magnetic_atom": 0}]}, "structure": {"cell": {"a": 3.848, "c": 11.027}, "sites": [["Sr", "2g", 0, 0, 0.3221], ["Y", "1a", 0, 0, 0], ["Cu", "2h", 0.5, 0.5, 0.1429], ["Cr", "1d", 0.5, 0.5, 0.5], ["O", "2e", 0, 0.5, 0.5], ["O", "2h", 0.5, 0.5, 0.3412], ["O", "4i", 0, 0.5, 0.1301]], "relaxed_in": "r²SCAN+U (U = 3 eV on Cu and 1 eV on Cr)", "starting_structure": "a calculated one from the Alexandria database"}, "ground_state": {"method": "r²SCAN+U", "program": "dft", "energy_above_hull_meV_per_atom": 71}, "notes_on_the_results": {"notes": ["By their coarse meshes of k-points, the list's energies can be several meV off.", "Spins are opposed in all of the Cu–Cu pairs at 3.15 Å and in all of the Cr–Cr pairs at 3.85 Å. The pairs that O bridges at over 140° are Cr–O–Cr at 3.85 Å (180°), all opposed; Cu–O–Cu at 3.85 Å (172°), all opposed; and Cr–O–Cu at 3.94 Å (180°), all opposed.", "This is the lowest state found from 19 collinear starts. The list's distances and energies, per Cu or Cr atom, are from rougher runs with fewer k-points, on the structure relaxed from parallel spins. With the two compared states relaxed and with the full k-points, this state lies 81 meV per Cu or Cr atom below parallel spins. The order that is lowest in the list ends 4.2 meV per Cu or Cr atom above this one. The list leaves out further states, from −29 up.", "This order ends lower than in the list, after a relaxation that strains the crystal by up to 2.6% and shifts atoms by up to 0.09 Å.", "The electrons with a U may settle in several states, and this is the lowest that a search found in this cell. A run that starts from free atoms' orbitals, with high parallel spins, ends instead in a metal. That lies 3 meV per atom above the lowest state that a search of the orbitals finds, with both on a starting guess that a learned potential had relaxed and DFT hadn't."]}}